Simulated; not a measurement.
{"formula": "GdPt2", "space_group": "Fd-3m", "property": "relaxed structure and ground state", "method": {"name": "revPBE+D3", "program": "dft", "in_general": "The crystal is relaxed with density functional theory in a plane-wave PAW code, using revPBE+D3, with spin. That is revPBE, a GGA functional, with the D3(BJ) correction for dispersion forces. DFT starts from a learned potential's guess (PET-MAD or PET-OMat) where that lies near the starting structure, and from the starting structure too where the guess goes far. A few collinear magnetic orders are tried wherever a moment survives, and the relaxation keeps the starting symmetry unless such an order lowers it. All this is at 0 K, for perfectly ordered crystals, without zero-point energy, spin–orbit coupling or a Hubbard U."}, "structure": {"origin_choice": 2, "cell": {"a": 7.593}, "sites": [["Gd", "8a", 0.125, 0.125, 0.125], ["Pt", "16d", 0.5, 0.5, 0.5]], "relaxed_in": "revPBE+D3", "starting_structure": "a measured one from the Crystallography Open Database", "before_relaxation": {"space_group": "Fd-3m", "origin_choice": 2, "cell": {"a": 7.634}, "sites": [["Gd", "8a", 0.125, 0.125, 0.125], ["Pt", "16d", 0.5, 0.5, 0.5]]}}, "values": {"volume_Å3_per_atom": 18.24, "density_g_per_cm3": 16.61, "formation_energy_eV_per_atom": -1.088, "band_gap_eV": 0.0, "magnetic_order": "antiferromagnetic", "net_spin_moment_μB_per_formula_unit": 0.0, "largest_atomic_spin_moment_μB": 6.94}, "measured": ["Measured at an unlisted temperature: a = 7.634 Å (Journal of Physics F 6, 1125, 1976; COD 1522996). The relaxed volume is 1.6% smaller."], "notes_on_the_results": {"notes": ["Relaxed GdPt₂: space group Fd-3m, 6 atoms in the primitive cell, 18.24 Å³ per atom, 16.61 g/cm³", "Neighbours: Gd has 12 Pt at 3.15 Å and 4 Gd at 3.29 Å. Pt has 6 Pt at 2.68 Å and 6 Gd at 3.15 Å [icosahedron].", "Formation energy: −1.088 eV per atom, from hcp Gd (space group P6_3/mmc, antiferromagnetic in revPBE+D3, unlike the real metal) and fcc Pt (space group Fm-3m).", "Magnetism: undecided, since the lowest states are too close to rank with confidence. One has a net moment of 7.0 μB per formula unit, and the results here are for another, which is antiferromagnetic, with no net moment. Spins are opposed in 3/4 of the Gd–Gd pairs at 3.29 Å. The spins form (111) layers 1.1 to 3.3 Å apart, two up and two down. The moments within atomic spheres, whose radii are about 0.4 of each atom's shortest bond and so grow with it, are Gd ±6.94 μB.", "This is the lowest state found from five collinear starts. On the structure relaxed from parallel spins, rougher runs with fewer k-points give the states these energies in meV per Gd, by the share of Gd–Gd pairs that are opposed: this order (3/4 at 3.29 Å), −1.6; half at 3.29 Å, −1.6; all at 3.29 Å, −1.1; 1/4 at 3.29 Å, −0.3; parallel, 0. With the full k-points, and relaxed only where that promised a gain, this state lies 2.7 meV per Gd below parallel spins. This order promised next to none, so its structure is the one to which the parallel start relaxed.", "Band gap (revPBE+D3): none, so it is a metal. The density of states at the Fermi level, averaged over about 0.1 eV, is 0.43 per eV per atom."]}, "run_times": {"this_calculation": ["revPBE+D3 single point, 10 runs (spin-polarised): from 6 s (6 atoms, 7×7×7 k-mesh, light settings) to 17 s (12 atoms, 216 k-points, light settings) on 4 vCPUs, summing to 98 s.", "revPBE+D3 single point (12 atoms, 512 k-points, spin-polarised): 8 s on 16 vCPUs (AMD EPYC).", "revPBE+D3 relaxation (6 atoms, 7×7×7 k-mesh, spin-polarised, 5 steps): 10 s on 4 vCPUs (Intel Xeon).", "revPBE+D3 single point with band energies (12 atoms, 512 k-points, bands at 98 k-points, spin-polarised): 16 s on 16 vCPUs (AMD EPYC).", "s-dftd3, D3 dispersion energies at several volumes (6 atoms): 1 s on 4 vCPUs (AMD EPYC).", "Together these used 14 vCPU-minutes."]}}